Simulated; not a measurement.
{"title": "Solution and diffusion of S in amorphous Ta₄N₅", "host": "amorphous Ta₄N₅", "guest": "S", "method": "Plane-wave PAW DFT in VASP 6.6.1, as means over periodic cells of 100 to 120 atoms that learned potentials quenched. The learned potential PET-MAD-S 1.6 mapped the guest's sites and hops. r²SCAN chose among them, and relaxed the lowest site and the highest saddle. PBEsol and RPBE are single points on those structures, scaled to their own volumes of the host, and may themselves prefer others. The searches, relaxations and vibrations used 400 eV, the k-point (¼, ¼, ¼), Gaussian smearing of 0.15 eV and, for most elements, cheaper PAW files. The final single points used 500 eV, a shifted 2×2×2 mesh and smearing of 0.1 eV, extrapolated to none, with the files N_GW_new, S_h, Ta_pv. Atoms were moved without spin. r²SCAN's final run was repeated from starting moments for the glass alone, and for another structure if that or a rough test of its own gained over 0.01 eV. The lower counts, and the other methods have no spin. r²SCAN favours moments, so a few μB in a cell needn't mean that the real glass is magnetic. The potential's own forces on the glass alone were subtracted from it, and we added weak springs against the glass's rearrangements, which it puts too low. Sites and tops were ranked by DFT's single points, less the potential's estimate of their further relaxation, and it also chose the steps of DFT's relaxations. The highest saddle was converged on DFT's forces, has a negative curvature along its mode, and was relaxed to both sides. The energies of the other sites and tops are r²SCAN's single points at structures that the potential relaxed, and so are too high, and can lie over the converged saddle. The chain's neighbours and jumps are all the potential's, and its sample of places is spread evenly over the potential's ranking.", "lab_check": "This sort of case hasn't been checked against measurements. For H in metallic glasses, the same calculation mostly gave barriers that were too high, by 30 to 80%, and too low a D.", "known_errors": "Six cells with H, O or F were repeated in r²SCAN in four ways: on a 3×3×3 mesh, at 600 eV with more exact PAW files, relaxed on the final settings, and in a second program (our DFT code). The activation energy of diffusion moved by at most 0.08 eV or 6%, and the solution energy by at most 0.03 eV or 14% for H, and 0.11 eV or 3% for O and F. The search can err by more. A harder map, from another seed, changed neither energy in three cells with H. In six with O or F it left the solution energy alone, and changed the activation energy by −7 to +3%, or once by −13% through a fall of the glass's own. In three with Cl it moved the solution energy by −0.9 to +0.2 eV (up to 70%), and the activation energy by −8 to +39%. Relaxing four more sites in DFT gave a lower total energy in 2 of 12 cells with O or F, by 8 and 24% of the activation energy, perhaps through falls of the glass's own. No other guest had these tests. They came before a further search, with the guest in each host atom's place, which a cell names if it had it. Between the cells of one glass, the activation energy of diffusion has a standard deviation of about 15%. The solution energy's is 0.06 eV for H in alloys and 0.2 eV in nitrides and carbides (of a typical 0.4 eV), 0.2 to 0.3 eV for N, O and F (about 10%), 0.3 to 0.4 eV for B, C and Cl (35 to 50%), and 0.2, 0.45 and 0.7 eV for He, S and Ar (about 20%). Br's is 0.7 eV, as large as its typical value. A smaller difference between two hosts may be chance.", "the_host": {"cells": "3 periodic cells with no surface, chosen from four or five for a low energy and no strong Bragg peak, though so small a cell can be partly ordered or demixed. Learned potentials quenched them from the melt (NEP89, under 1 GPa, at about 600 K/ps), with springs to keep hot anions from pairing. The learned PET-MAD-S 1.6 annealed each briefly and kept whichever of 330 or more local disturbances, swaps of unlike atoms among them, lowered it, and r²SCAN relaxed it to about zero stress, in our DFT code, which also gave its density and modulus. Such a glass can still settle further, and a deposited film can be more porous, less pure or crystalline.", "atoms_in_a_cell": {"N": 65, "Ta": 52}, "density_g_cm3": 12.26, "rough_bulk_modulus_GPa": 240.0}, "definitions": "The guest is one added, neutral atom in a cell of fixed size. No atom is taken out, so a slow reaction with the film could end lower. Its solution energy is that of the lowest site found, over the glass and one atom's share of triplet S₂ gas, in the same method. The activation energy of permeation is that of the highest saddle on the lowest chain of hops found that repeats without end, in whichever direction is easiest, from the same zero, and can be negative. That of diffusion is the difference of the two. Both are for a dilute guest that has found the lowest site, with no pores, surfaces or other guests, and none of the three includes vibrations. A chain restores the glass once in each period, so any easier way that leaves it changed, as by trading places with its atoms, is missed. Sites at which the potential shows that the glass has had a fall of its own aren't used. Where DFT still finds that the glass's moves at the site or the saddle lower it without the guest, that energy counts from the lower glass. The guest's own damage can hide such a fall, and none is taken out of the total energies of the chain and the other places. Vibrations are the guest's own, harmonic, with the host held, and at the saddle the two highest count. All three can be real there, since the unstable mode also moves the host. A zero-point term is to be added to its energy. D can be off by several orders of magnitude, and by most when cold. It's the chain's mean squared jump times the quantum harmonic rate from the lowest site over the highest saddle, with no tunnelling, no other sites filled and no other saddles. Its mean over the cells is geometric. A partial volume comes from the rise in pressure and the host's rough bulk modulus, and so does the estimated change at a relaxed volume, which isn't included in any value. Neighbours are at most 15% farther than the nearest atom, or 28% once each distance is divided by the sum of the two covalent radii. atoms_near gives the x, y and z from the guest, in Å, of the atoms within 3.4 Å. Charges are Bader's.", "means_over_the_cells": {"solution_energy_eV": {"r²SCAN": -1.96, "PBEsol": -2.26, "RPBE": -1.38}, "activation_energy_of_permeation_eV": {"r²SCAN": 2.66, "PBEsol": 1.99, "RPBE": 2.75}, "activation_energy_of_diffusion_eV": {"r²SCAN": 4.43, "PBEsol": 3.95, "RPBE": 3.91}, "zero-point_terms_eV": {"r²SCAN": {"solution_energy": 0.04, "activation_energy_of_permeation": 0.03, "activation_energy_of_diffusion": 0.0}}, "log10_of_D_in_m²_per_s": {"25 °C": {"r²SCAN": -81.8, "PBEsol": -73.7, "RPBE": -72.9, "spread": 8.9}, "100 °C": {"r²SCAN": -66.7, "PBEsol": -60.2, "RPBE": -59.6, "spread": 7.1}, "400 °C": {"r²SCAN": -40.0, "PBEsol": -36.4, "RPBE": -36.1, "spread": 3.9}}, "log10_of_the_ideal_gas's_pressure_in_bar_that_half_fills_the_lowest_site": {"25 °C": {"r²SCAN": -55.3, "PBEsol": -65.6, "RPBE": -35.8, "spread": 29.8}, "100 °C": {"r²SCAN": -42.1, "PBEsol": -50.4, "RPBE": -26.5, "spread": 23.8}, "400 °C": {"r²SCAN": -19.0, "PBEsol": -23.5, "RPBE": -10.3, "spread": 13.2}}}, "methods_agree_on_the_sign_of": {"solution_energy": true, "activation_energy_of_permeation": true}, "methods'_spread_as_a_%_of_the_activation_energy_of_diffusion": 12, "by_cell": {"cell 1": {"search": "On the potential, 220 starts, 100 shakes of the lower sites and 316 rough paths gave sites at 113 places over 1 Å apart, and 28 saddles. No saddles were found to join 13 of the paths that were refined, which count by their highest points. In its further search for the lowest site, 1610 starts had the guest in a host atom's place, and that atom in a hole beside it.", "solution_energy_eV": {"r²SCAN": -1.46, "PBEsol": -1.43, "RPBE": -0.83}, "activation_energy_of_permeation_eV": {"r²SCAN": 2.49, "PBEsol": 1.73, "RPBE": 2.62}, "activation_energy_of_diffusion_eV": {"r²SCAN": 3.95, "PBEsol": 3.16, "RPBE": 3.45}, "r²SCAN": {"lowest_site": {"neighbours_Å": "Ta 2.38, Ta 2.46, Ta 2.53, Ta 2.90", "charge_e": -1.03, "cell's_moment_μB": {"with_the_guest": 0.0, "glass_alone": 0.0}, "wavenumbers_per_cm": "229, 298, 440", "partial_volume_Å³": 14.6, "estimated_change_at_a_relaxed_volume_eV": -0.19, "host's_largest_move_Å": "N 2.10", "without_the_guest": "the glass relaxes to another state, at +0.53 eV on the searches' settings", "atoms_near": "Ta -2.38 0.04 -0.06; Ta 1.82 -0.65 -1.51; Ta -0.47 -1.06 2.25; N -1.82 0.58 2.02; N 0.95 1.03 -2.44; N 2.87 0.09 0.07; Ta 0.43 2.57 -1.29; N 1.49 -0.63 2.41; N 0.87 2.02 2.10; N -0.42 -2.75 1.24; N 0.46 -2.26 -2.00; N -1.26 2.82 -0.20; N -2.45 -1.72 -0.93; Ta -1.04 2.44 1.81; N -2.78 1.16 -1.55"}, "highest_saddle": {"neighbours_Å": "N 1.96, Ta 2.40, Ta 2.46, Ta 2.47, Ta 2.76", "charge_e": -0.59, "cell's_moment_μB": {"with_the_guest": 0.0, "glass_alone": 0.0}, "wavenumbers_per_cm": "192i, 377, 407", "partial_volume_Å³": 10.6, "estimated_change_at_a_relaxed_volume_eV": -0.11, "host's_largest_move_Å": "N 0.67", "without_the_guest": "the glass relaxes back", "atoms_near": "N -1.45 -1.10 -0.72; Ta 2.11 -1.13 0.19; N 2.13 0.47 -1.04; Ta -1.46 -1.29 1.50; Ta 0.83 2.05 -1.10; N 0.63 -1.81 1.68; N -2.37 0.59 1.16; Ta -1.04 2.29 1.13; N -1.31 2.25 -0.97; Ta -2.95 0.41 -0.85; N 0.91 2.87 0.87; N 1.42 -2.86 -0.70; N 0.37 1.28 -2.99"}, "total_energies_over_the_lowest_site's_on_the_searches'_settings_eV": {"an_even_sample_of_the_places": [["6 Ta", 1.55], ["1 N, 4 Ta", 2.76], ["3 N, 4 Ta", 3.05], ["1 N, 4 Ta", 2.93], ["4 N, 6 Ta", 3.42], ["1 N, 3 Ta", 3.61], ["1 N, 3 Ta", 4.34], ["2 N, 5 Ta", 5.02], ["1 N, 4 Ta", 5.84], ["1 N, 4 Ta", 6.06]], "one_period_of_the_chain": [{"from": "4 N, 5 Ta", "site_eV": 1.58, "jump_Å": 2.7, "through": "1 N, 4 Ta", "converged_saddle_eV": 4.03}, {"from": "1 N, 6 Ta", "site_eV": 3.21, "jump_Å": 1.8, "through": "1 N, 6 Ta", "rough_path's_top_eV": 3.48}, {"from": "1 N, 8 Ta", "site_eV": 2.42, "jump_Å": 0.5, "saddle": "none on the potential"}, {"from": "3 N, 5 Ta", "site_eV": 2.31, "jump_Å": 0.4, "through": "1 N, 5 Ta", "top_eV": 2.6}, {"from": "1 N, 4 Ta", "site_eV": 2.29, "jump_Å": 2.1, "through": "2 N, 4 Ta", "rough_path's_top_eV": 3.84}, {"from": "4 Ta", "site_eV": 2.65, "jump_Å": 2.0, "through": "1 N, 3 Ta", "rough_path's_top_eV": 2.85}, {"from": "4 N, 5 Ta", "site_eV": 2.86, "jump_Å": 0.2, "through": "4 N, 5 Ta", "rough_path's_top_eV": 3.86}, {"from": "4 N, 5 Ta", "site_eV": 2.6, "jump_Å": 3.4, "through": "3 N, 6 Ta", "rough_path's_top_eV": 3.32}, {"from": "2 N, 4 Ta", "site_eV": 1.88, "jump_Å": 0.2, "through": "2 N, 5 Ta", "top_eV": 2.01}, {"from": "4 N, 6 Ta", "site_eV": 1.29, "jump_Å": 0.5, "through": "1 N, 5 Ta", "top_eV": 2.34}, {"from": "1 N, 5 Ta", "site_eV": 2.05, "jump_Å": 0.7, "through": "1 N, 6 Ta", "top_eV": 2.85}, {"from": "1 N, 4 Ta", "site_eV": 2.94, "jump_Å": 0.9, "through": "1 N, 4 Ta", "top_eV": 4.12}, {"from": "1 N, 5 Ta", "site_eV": 3.22, "jump_Å": 2.2, "through": "1 N, 5 Ta", "rough_path's_top_eV": 3.62}, {"from": "3 N, 4 Ta", "site_eV": 3.32, "jump_Å": 2.0, "through": "3 N, 5 Ta", "top_eV": 3.62}]}}}, "cell 2": {"search": "On the potential, 220 starts, 100 shakes of the lower sites and 673 rough paths gave sites at 121 places over 1 Å apart, and 56 saddles. No saddles were found to join 33 of the paths that were refined, which count by their highest points. In its further search for the lowest site, 1584 starts had the guest in a host atom's place, and that atom in a hole beside it.", "solution_energy_eV": {"r²SCAN": -2.09, "PBEsol": -2.49, "RPBE": -1.48}, "activation_energy_of_permeation_eV": {"r²SCAN": 2.82, "PBEsol": 2.26, "RPBE": 2.88}, "activation_energy_of_diffusion_eV": {"r²SCAN": 4.92, "PBEsol": 4.74, "RPBE": 4.36}, "r²SCAN": {"lowest_site": {"neighbours_Å": "Ta 2.44, Ta 2.51, Ta 2.59, Ta 2.69, N 2.78, Ta 3.07", "charge_e": -1.15, "cell's_moment_μB": {"with_the_guest": 0.0, "glass_alone": 0.0}, "wavenumbers_per_cm": "238, 292, 376", "partial_volume_Å³": 11.1, "estimated_change_at_a_relaxed_volume_eV": -0.12, "host's_largest_move_Å": "N 2.77", "without_the_guest": "the glass relaxes to another state, at +1.09 eV on the searches' settings", "atoms_near": "Ta 1.97 -1.35 0.50; Ta 1.62 0.84 -1.72; Ta -1.47 1.45 1.57; Ta -0.79 -1.97 -1.65; N 0.59 -0.81 -2.59; N -1.43 2.54 -0.25; Ta -2.60 1.06 -1.24; N 1.94 2.44 0.01; N -3.03 0.33 0.68; N -1.65 -2.71 0.08; N -0.16 1.12 3.09; N 1.23 -1.88 2.44; Ta 1.50 0.03 3.00"}, "highest_saddle": {"neighbours_Å": "N 1.60, Ta 2.45, Ta 2.47, Ta 2.66, Ta 2.92, Ta 3.12", "charge_e": 0.04, "cell's_moment_μB": {"with_the_guest": 0.0, "glass_alone": 0.0}, "wavenumbers_per_cm": "252, 363, 577", "partial_volume_Å³": 17.5, "estimated_change_at_a_relaxed_volume_eV": -0.25, "host's_largest_move_Å": "N 0.99", "without_the_guest": "the glass relaxes to another state, at +0.08 eV on the searches' settings", "atoms_near": "N 0.63 -1.47 0.00; Ta 1.92 1.52 0.08; Ta -1.84 0.29 -1.61; N 0.07 2.49 -0.47; N -2.38 0.81 0.30; N 1.01 1.42 1.96; Ta -1.03 2.13 1.22; N 2.07 0.32 -1.90; Ta 2.49 -1.38 -0.64; Ta 0.54 -0.58 -3.02; N -1.95 -2.24 1.07; N -0.63 1.18 -2.92; Ta -0.16 -3.22 0.42"}, "total_energies_over_the_lowest_site's_on_the_searches'_settings_eV": {"an_even_sample_of_the_places": [["3 N, 4 Ta", 2.08], ["4 N, 5 Ta", 2.67], ["4 N, 4 Ta", 3.38], ["3 N, 5 Ta", 3.11], ["1 N, 4 Ta", 4.64], ["2 N, 5 Ta", 5.14], ["1 N, 4 Ta", 4.75], ["4 N, 5 Ta", 4.98], ["1 N, 4 Ta", 6.12], ["1 N, 4 Ta", 7.05]], "one_period_of_the_chain": [{"from": "1 N, 6 Ta", "site_eV": 2.76, "jump_Å": 2.6, "through": "1 N, 5 Ta", "converged_saddle_eV": 4.79}, {"from": "1 N, 5 Ta", "site_eV": 2.96, "jump_Å": 2.7, "through": "1 N, 3 Ta", "rough_path's_top_eV": 5.0}, {"from": "3 N, 5 Ta", "site_eV": 3.11, "jump_Å": 3.7, "through": "1 N, 5 Ta", "converged_saddle_eV": 4.33}, {"from": "4 N, 5 Ta", "site_eV": 2.91, "jump_Å": 1.0, "through": "4 N, 5 Ta", "top_eV": 3.63}, {"from": "3 N, 5 Ta", "site_eV": 3.29, "jump_Å": 2.4, "through": "2 N, 4 Ta", "top_eV": 3.23}, {"from": "4 N, 5 Ta", "site_eV": 1.79, "jump_Å": 2.6, "through": "1 N, 5 Ta", "rough_path's_top_eV": 3.62}, {"from": "1 N, 5 Ta", "site_eV": 3.64, "jump_Å": 0.5, "through": "1 N, 4 Ta", "top_eV": 4.09}, {"from": "1 N, 4 Ta", "site_eV": 3.58, "jump_Å": 0.9, "through": "1 N, 3 Ta", "top_eV": 3.66}, {"from": "2 N, 4 Ta", "site_eV": 2.39, "jump_Å": 0.9, "through": "2 N, 5 Ta", "top_eV": 2.53}, {"from": "2 N, 5 Ta", "site_eV": 2.52, "jump_Å": 0.9, "through": "1 N, 6 Ta", "top_eV": 2.53}, {"from": "2 N, 6 Ta", "site_eV": 2.41, "jump_Å": 0.0, "through": "2 N, 6 Ta", "top_eV": 2.46}, {"from": "2 N, 6 Ta", "site_eV": 2.61, "jump_Å": 0.1, "through": "2 N, 6 Ta", "top_eV": 2.68}, {"from": "2 N, 5 Ta", "site_eV": 2.35, "jump_Å": 0.2, "through": "1 N, 5 Ta", "top_eV": 2.53}, {"from": "3 N, 5 Ta", "site_eV": 1.47, "jump_Å": 3.6, "through": "2 N, 4 Ta", "rough_path's_top_eV": 5.12}, {"from": "1 N, 4 Ta", "site_eV": 2.8, "jump_Å": 1.7, "through": "1 N, 3 Ta", "rough_path's_top_eV": 4.24}, {"from": "1 N, 4 Ta", "site_eV": 4.05, "jump_Å": 0.4, "through": "1 N, 4 Ta", "top_eV": 4.12}, {"from": "1 N, 5 Ta", "site_eV": 3.87, "jump_Å": 0.3, "through": "1 N, 4 Ta", "top_eV": 4.5}, {"from": "1 N, 4 Ta", "site_eV": 4.54, "jump_Å": 3.6, "through": "1 N, 4 Ta", "top_eV": 5.01}, {"from": "3 N, 4 Ta", "site_eV": 1.92, "jump_Å": 0.9, "through": "2 N, 5 Ta", "top_eV": 2.43}, {"from": "2 N, 5 Ta", "site_eV": 1.89, "jump_Å": 1.0, "through": "3 N, 4 Ta", "top_eV": 2.46}, {"from": "3 N, 4 Ta", "site_eV": 2.47, "jump_Å": 1.3, "through": "1 N, 6 Ta", "rough_path's_top_eV": 2.74}]}}}, "cell 3": {"search": "On the potential, 220 starts, 100 shakes of the lower sites and 728 rough paths gave sites at 113 places over 1 Å apart, and 54 saddles. No saddles were found to join 20 of the paths that were refined, which count by their highest points. In its further search for the lowest site, 1578 starts had the guest in a host atom's place, and that atom in a hole beside it.", "solution_energy_eV": {"r²SCAN": -2.32, "PBEsol": -2.87, "RPBE": -1.83}, "no_activation_energy": "DFT converged no saddle at the highest top of the lowest chain. r²SCAN's single point at the potential's structure for that top lies 5.25 eV over the lowest site, in total energy on the searches' settings.", "r²SCAN": {"lowest_site": {"neighbours_Å": "Ta 2.45, Ta 2.47, Ta 2.53, Ta 2.54, Ta 2.62, N 2.77", "charge_e": -1.15, "cell's_moment_μB": {"with_the_guest": 0.0, "glass_alone": 0.0}, "wavenumbers_per_cm": "290, 330, 407", "partial_volume_Å³": 10.0, "estimated_change_at_a_relaxed_volume_eV": -0.09, "host's_largest_move_Å": "N 3.51", "without_the_guest": "the glass relaxes to another state, at +1.20 eV on the searches' settings", "atoms_near": "Ta -0.30 -0.25 2.42; Ta 0.99 1.60 -1.60; Ta -1.94 0.65 -1.48; Ta 0.23 2.30 1.05; Ta 1.08 -2.39 -0.08; N -0.94 2.47 -0.83; N 0.32 -2.09 -1.92; N -1.86 -1.67 1.69; N 2.21 2.05 0.08; N 0.88 -2.17 1.95; N 2.89 -1.16 0.37; N -2.14 -1.53 -1.81; N -3.24 0.31 0.25"}, "total_energies_over_the_lowest_site's_on_the_searches'_settings_eV": {"an_even_sample_of_the_places": [["3 N, 4 Ta", 2.35], ["4 N, 3 Ta", 3.41], ["1 N, 4 Ta", 4.0], ["1 N, 5 Ta", 4.65], ["3 N, 6 Ta", 4.56], ["2 N, 5 Ta", 4.53], ["3 N, 5 Ta", 6.18], ["1 N, 3 Ta", 5.59], ["1 N, 5 Ta", 5.67], ["1 N, 5 Ta", 7.54]]}}}}, "doubts": ["Some of these results are doubtful; see the notes after them."], "notes_on_the_results": {"doubts": ["In cell 1, at the lowest site one of the host's N atoms has moved 2.1 Å, to another place. The search can miss lower sites of that sort, and the way to this one wasn't calculated.", "In cell 2, at the lowest site one of the host's N atoms has moved 2.8 Å, to another place. The search can miss lower sites of that sort, and the way to this one wasn't calculated.", "In cell 2, the motion across the highest saddle is chiefly that of the host's atoms, so the guest's own vibrations give a poor prefactor.", "In cell 3, at the lowest site one of the host's N atoms has moved 3.5 Å, to another place. The search can miss lower sites of that sort, and the way to this one wasn't calculated.", "The mean activation energies are over only 2 of the 3 cells."]}, "run_times": ["r²SCAN relaxation of the glass alone, in VASP, 3 runs (117 atoms): 453 to 681 s each on 16 vCPUs (AMD EPYC, Intel Xeon).", "a map of the guest's sites and hops on the learned potential PET-MAD-S 1.6, 3 runs (118 atoms): 3,661 to 8,917 s each on 32 vCPUs (Intel Xeon).", "r²SCAN single points, relaxations and vibrations at the guest's sites, in VASP, 6 runs (118 atoms): 864 to 2,624 s each on 32 vCPUs (AMD EPYC, Intel Xeon).", "final r²SCAN single point without spin, in VASP, 10 runs (117 to 118 atoms): 604 to 1,035 s each on 32 vCPUs (AMD EPYC, Intel Xeon).", "final r²SCAN single point with spin, in VASP, 3 runs (117 atoms): 1,944 to 2,200 s each on 32 vCPUs (AMD EPYC, Intel Xeon).", "r²SCAN single points with and without spin, in VASP, 7 runs (118 atoms): 461 to 1,029 s each on 16 vCPUs (AMD EPYC, Intel Xeon).", "final PBEsol single point without spin, in VASP, 10 runs (117 to 118 atoms): 341 to 668 s each on 32 vCPUs (AMD EPYC, Intel Xeon).", "final RPBE single point without spin, in VASP, 10 runs (117 to 118 atoms): 358 to 566 s each on 32 vCPUs (AMD EPYC, Intel Xeon).", "r²SCAN relaxation of the glass with its guest taken out, in VASP, 18 runs (117 atoms): 545 to 1,728 s each on 16 vCPUs (AMD EPYC, Intel Xeon).", "r²SCAN single points, saddles and vibrations along the guest's chains of hops, in VASP, 3 runs (118 atoms): 7,746 to 15,869 s each on 32 vCPUs (AMD EPYC, Intel Xeon).", "the guest in the host's atoms' places, on the learned potential PET-MAD-S 1.6, 3 runs (118 atoms): 1,831 to 2,309 s each on 32 vCPUs (AMD EPYC, Intel Xeon).", "r²SCAN single points of the guest's gas or crystal, in VASP (2 atoms): 491 s on 16 vCPUs (AMD EPYC).", "PBEsol single points of the guest's gas or crystal, in VASP (2 atoms): 411 s on 16 vCPUs (AMD EPYC).", "RPBE single points of the guest's gas or crystal, in VASP (2 atoms): 429 s on 16 vCPUs (AMD EPYC)."]}